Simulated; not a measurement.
{"formula": "Ca3Mg2Ni13", "space_group": "R-3m", "property": "magnetocrystalline anisotropy and orbital moments", "method": {"name": "r²SCAN with spin–orbit coupling, in the projected form, by second variation, summed by tetrahedra, without the spins' canting", "program": "dft", "known_error": "On 20 ferromagnetic metals in our tests, given their measured structures and orders, it had the measured easy direction for 16 and the anisotropy constant within a factor of two for 10, but another order can reverse its sign. r²SCAN has no unique form for spins that can tilt. On 60 random magnets with small cells, in the DFT code but with smearing, older PAW data and coarser k-meshes, the spin–orbit part in its multicollinear form, which we trust less, differed from the projected form's by a median of 21%, and had the other sign for 6."}, "notes": ["The anisotropy field is 2K/M, the magnetic hardness is √(K/μ₀M²), and the bound on the energy product is for a coercivity as large as that field.", "The anisotropy is for 0 K, and includes the dipolar energy. We haven't tested the orbital moments against measurements.", "An element's sites are numbered as they come in the structure.", "The remaining notes are on the crystal's structure and ground state.", "r²SCAN can give a metal moments that are too large, or that the real one lacks, and can choose the wrong order."], "structure": {"cell": {"a": 4.893, "c": 35.835}, "sites": [["Ca", "3a", 0, 0, 0], ["Ca", "6c", 0, 0, 0.4571], ["Mg", "6c", 0, 0, 0.0915], ["Ni", "6c", 0, 0, 0.2229], ["Ni", "6c", 0, 0, 0.3342], ["Ni", "9d", 0.5, 0, 0.5], ["Ni", "18h", 0.1654, 0.8346, 0.279]], "relaxed_in": "r²SCAN", "starting_structure": "a calculated one from the Materials Project"}, "values": {"anisotropy_constant_MJ_per_m3": 0.32, "anisotropy_energy_meV_per_magnetic_atom": 0.038, "easy_axis": "c", "direction_is_clear_of_the_k_point_error": true, "anisotropy_field_T": 3.6, "magnetic_hardness_parameter": 2.84, "bound_on_the_energy_product_kJ_per_m3": 10, "spin_magnetisation_T": 0.22, "orbital_moments_μB": {"spins along c": {"Ni1": 0.024, "Ni2": 0.045, "Ni3": 0.025, "Ni4": 0.036}, "spins along a": {"Ni1": 0.026, "Ni2": 0.05, "Ni3": 0.029, "Ni4": 0.034}}}, "ground_state": {"method": "r²SCAN", "program": "dft", "energy_above_hull_meV_per_atom": 19, "magnetic_order": "ferromagnetic"}, "notes_on_the_results": {"notes": ["Spin–orbit coupling is added to the collinear state by second variation. In r²SCAN the spin moments within atomic spheres are Ca1 −0.04, Ca2 −0.04, Ni1 0.33, Ni2 0.56, Ni3 0.34, Ni4 0.48 μB.", "The easy axis is c. Spins at right angles to it, along a, cost 0.0379 meV per magnetic atom more, so K = 0.319 MJ/m³, to within about 0.043 from the k-points and how they are summed.", "In meV per magnetic atom, the energy along a less that along c is made of +0.0276 from spin–orbit coupling in second variation with smearing, +0.0101 from removing the smearing and +0.0002 from the dipolar fields between the atoms (without a sample's shape). Half the change in each element's spin–orbit energy is Ca +0.0000, Mg +0.0000, Ni +0.0276. That splits what two elements cause together equally between them, and would add up to the first part if second order were exact.", "Orbital moments are means over a site's atoms, projected on orthogonalised (Löwdin) atomic orbitals, in second variation, and positive where parallel to the atom's spin.", "The dipolar part is summed over the spin density of the run without spin–orbit coupling. It leaves out each atom's field on itself, taking an atom to be all the points that lie nearest to it.", "In its projected form, r²SCAN sees the spin density only along the direction that is being tested, so a tilt of the spins away from that direction has no exchange field. Symmetry lets the spins cant when they lie along some of these directions. The projected form leaves out the energy of that canting, which can exceed the whole anisotropy, and reverse its sign.", "The finest k-mesh has 1,600 points. The directions' energies are summed on it by tetrahedra, which have no smearing but converge more slowly with the k-mesh. The density, the spin and orbital moments and the elements' shares have a Gaussian smearing of 0.1 eV. The PAW data and the cutoff, of 528 eV, are the defaults of the DFT code."]}, "run_times": {"this_property": ["r²SCAN single point (18 atoms, 200 k-points, spin-polarised): 25 s on 8 vCPUs (Intel Xeon).", "NumPy and SciPy, dipolar sum over the spin density: 7 s on 8 vCPUs (Intel Xeon).", "r²SCAN single point with force-theorem magnetic anisotropy, continued from the converged state, 2 runs (18 atoms, 200 k-points, spin-polarised): 79 s and 4.9 min (1,600-point k-mesh for the non-self-consistent bands) on 8 vCPUs (Intel Xeon).", "Together these used 54 vCPU-minutes."]}}